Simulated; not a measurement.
{"formula": "Ge4SeS3", "space_group": "P-1", "property": "self-trapping of a carrier as a small polaron", "of": {"carrier": "electron"}, "method": {"name": "r²SCAN+rVV10 supercell at one k-point, searched from several distortions in PBEsol, with the carrier's self-interaction avoided by taking its energy from an orbital of the distorted, neutral cell and its forces from a run with a twentieth of it", "program": "VASP 6.6.1, with our DFT code for the permittivities", "known_error": "In 34 cases in oxides and halides, of which only three were free holes, it agreed with measurement on whether a carrier traps itself."}, "notes": ["A starting distortion around a single atom was calculated for Ge, and for no other element. A lower state may have been missed, since the starting structures covered three of the four sites of Ge.", "Only a few of the crystal's bonds and sites were distorted, so a trap elsewhere isn't ruled out.", "The remaining notes are on the crystal's structure and ground state.", "The gap in r²SCAN+rVV10 is typically 20 to 30% too narrow, by our tests."], "structure": {"cell": {"a": 5.772, "b": 5.772, "c": 11.264, "alpha": 101.97, "beta": 101.65, "gamma": 101.43}, "sites": [["Ge", "2i", 0.114, 0.2517, 0.117], ["Ge", "2i", 0.2436, 0.624, 0.6295], ["Ge", "2i", 0.2426, 0.8628, 0.3712], ["Ge", "2i", 0.3783, 0.2492, 0.8776], ["Se", "2i", 0.2989, 0.2984, 0.3498], ["S", "2i", 0.194, 0.2135, 0.6569], ["S", "2i", 0.2077, 0.6945, 0.1495], ["S", "2i", 0.2967, 0.8087, 0.8512]], "relaxed_in": "r²SCAN+rVV10", "starting_structure": "an ordered model of a disordered alloy, made by putting other elements into a structure from the Materials Project or the Crystallography Open Database and relaxing it with the learned potential PET-OMat"}, "values": {"trapping_energy_eV": 0.0}, "ground_state": {"method": "r²SCAN+rVV10", "program": "our DFT code", "energy_above_hull_meV_per_atom": 27, "magnetic_order": "none"}, "notes_on_the_results": {"notes": ["The supercell has 64 atoms, and its images lie 11.5 Å apart. In that cell, at one mean-value k-point, away from Γ, VASP relaxed five starting distortions with PBEsol, in which none bound the electron, and then the likeliest of them with r²SCAN+rVV10. In r²SCAN+rVV10, at that k-point, the undistorted cell's lowest empty orbital is 73% on Ge, 19% on S and 8% on Se, counting only what lies within spheres about the atoms, which would miss much of it if it is s-like.", "No self-trapped electron was found. From the likeliest starting structure it spread too far to count as localised in both functionals, even when the forces that it exerts on the atoms were artificially increased. So the trapping energy is given as 0. A large polaron, wider than the cell, isn't ruled out."]}, "run_times": {"this_property": ["Our DFT code, r²SCAN single point, 2 runs (16 atoms): 17 s (32 k-points) and 72 s (120 k-points) on 4 vCPUs (Intel Xeon).", "Our DFT code, r²SCAN single point with band energies (16 atoms, 32 k-points, bands at 139 k-points): 3 s on one H100 GPU.", "Our DFT code, r²SCAN single point with band energies, 2 runs (16 atoms, 32 k-points): 23 s (bands at 15 k-points) and 28 s (bands at 52 k-points) on 4 vCPUs (Intel Xeon 6975P-C).", "Our DFT code, r²SCAN DFPT Γ-point phonons, permittivity and Born charges with their ground state (16 atoms, 84 k-points, further k-points of its own for the field's response): 2.9 min on 16 vCPUs (AMD EPYC)."]}}